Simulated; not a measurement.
{"formula": "Cs3CuF7", "space_group": "P4/mbm", "property": "plasma frequency and Fermi velocity", "method": {"name": "r²SCAN", "program": "The DFT code and BoltzTraP2 26.3.1", "known_error": "In our tests on 28 metals, its plasma frequencies missed the measured ones by 13% in the median and were mostly too high, most of all in the magnets Fe and FeSn, at 1.7 and 2.6 times the measured."}, "notes": ["BoltzTraP2 interpolated the bands from 552 irreducible k-points. The sums over the Fermi surface are at 300 K, without spin–orbit coupling, averaged over magnetic domains. The plasma frequency is Drude's, unscreened. All electrons are taken to have one mean free path λ, which isn't calculated. Correlations that make electrons heavier are left out.", "These are the figures of the magnetic order that is given, and can change much with that order.", "The remaining notes are on the crystal's structure and ground state.", "Without a U, r²SCAN can turn an insulating oxide or halide with moments into a metal.", "r²SCAN can give a metal moments that are too large, or that the real one lacks, and can choose the wrong order."], "caution": "Some of these results are doubtful; see the notes after them.", "values": {"plasma_frequency_eV": 0.57, "rms_fermi_velocity_1e5_m_per_s": 0.61, "resistivity_times_mean_free_path_1e-16_ohm_m2": 147, "lowest_plasma_frequency_eV": 0.09, "highest_plasma_frequency_eV": 0.7, "resistivity_times_mean_free_path_along_best_axis_1e-16_ohm_m2": 104, "resistivity_times_mean_free_path_along_worst_axis_1e-16_ohm_m2": 880, "spin_polarisation_of_current_percent": -97}, "structure": {"cell": {"a": 8.226, "c": 6.308}, "sites": [["Cs", "2a", 0, 0, 0], ["Cs", "4h", 0.1863, 0.6863, 0.5], ["Cu", "2d", 0, 0.5, 0], ["F", "2b", 0, 0, 0.5], ["F", "4g", 0.1523, 0.6523, 0], ["F", "8k", 0.3869, 0.8869, 0.2101]], "relaxed_in": "r²SCAN", "starting_structure": "a calculated one from the Alexandria database"}, "ground_state": {"method": "r²SCAN", "program": "dft", "energy_above_hull_meV_per_atom": 2, "magnetic_order": "ferrimagnetic", "kind_of_order_is_decided_in_this_method": false}, "notes_on_the_results": {"notes": ["The plasma frequency is 0.70 eV in the ab plane and 0.09 along c, with a root mean square of 0.57.", "The resistivity times λ is 104 × 10⁻¹⁶ Ω m² in the ab plane and 880 along c, with a harmonic mean of 147.", "The mean plasma frequency is 0.07 eV for the majority spin and 0.57 eV for the minority spin, which add in squares. In these sums the two spins have 0.22 and 0.44 states per eV and atom, with root-mean-square velocities of 0.13 and 0.74 × 10⁵ m/s. With one relaxation time, the current's spin polarisation is 97%, in favour of the minority spin.", "A plasma frequency under 0.2 eV may be mostly the k-mesh's noise.", "The remaining notes are on the crystal's structure and ground state.", "The magnetic order is undecided, since the lowest states are too close to rank with confidence.", "In its magnetic order, a distortion strains the crystal by up to 0.4%, which is averaged out in the structure that is given.", "The ground state's Fermi level lies less than 0.1 eV below a gap of about 0.8 eV, with 2 holes between them for every 22 atoms."]}, "run_times": {"this_property": ["r²SCAN single point with band energies, 8 runs (22 atoms, 200 k-points, spin-polarised): from 27 s (bands at 39 k-points) to 77 s (bands at 320 k-points) on 16 vCPUs (AMD EPYC), summing to 6.8 min.", "BoltzTraP2, band interpolation and Boltzmann transport, 4 runs (22 atoms, 14 bands): from 4 s (39 irreducible k-points) to 5 s (552 irreducible k-points) on 4 vCPUs (AMD EPYC), summing to 18 s.", "Together these used 1.8 vCPU-hours."]}}